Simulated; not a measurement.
{"formula": "K2Pt(NO2)4Br2", "space_group": "P2_1/c", "property": "effective masses", "method": {"name": "r²SCAN without spin–orbit coupling or phonons, as the bare bands' conductivity masses, averaged over each edge's carriers at 300 K", "program": "The DFT code and BoltzTraP2 26.3.1"}, "notes": ["A carrier's mass is the harmonic mean over directions.", "The distance to the next band is the least at one k-point, among the states within 0.1 eV of the edge.", "A density-of-states mass gives the effective density of states at 300 K, and can lie under the conductivity mass where a band isn't parabolic.", "Spin–orbit coupling on its heavy atoms can change the masses markedly.", "Coordinates of k are in the reciprocal axes of the conventional cell.", "The remaining notes are on the crystal's structure and ground state.", "In our tests on compounds of Rh, Ir, Pd, Pt or Au with oxygen or a halogen, the gap in r²SCAN was typically 30 to 50% narrower than HSE06's, which may itself be too wide."], "caution": "Some of these results are doubtful; see the notes after them.", "structure": {"cell": {"a": 7.34, "b": 9.383, "c": 9.502, "beta": 118.53}, "sites": [["K", "4e", 0.322, 0.0365, 0.654], ["Pt", "2a", 0, 0, 0], ["N", "4e", 0.1161, 0.0332, 0.2466], ["N", "4e", 0.1517, 0.6965, 0.5339], ["Br", "4e", 0.2996, 0.1275, 0.0055], ["O", "4e", 0.0045, 0.5737, 0.2071], ["O", "4e", 0.055, 0.7051, 0.9451], ["O", "4e", 0.3, 0.0131, 0.3392], ["O", "4e", 0.331, 0.7102, 0.64]], "relaxed_in": "r²SCAN", "starting_structure": "a calculated one from the Materials Cloud three-dimensional crystals database, as copied in the data set Massive Atomic Diversity"}, "values": {"electron_mass_mₑ": 5.0, "electron_masses_by_direction_mₑ": {"at 7° from the normal to the bc plane": 3.3, "at 7° from c": 6.0, "along b": 7.7}, "electron_density_of_states_mass_mₑ": 4.1, "effective_density_of_conduction_states_at_300_K_per_cm3": 2.1e+20, "conduction_bottom_at": "Γ", "distance_to_the_next_conduction_band_eV": 0.0, "hole_mass_mₑ": 3.1, "hole_masses_by_direction_mₑ": {"at 9° from a": 2.3, "at 9° from the normal to the ab plane": 3.5, "along b": 4.2}, "hole_density_of_states_mass_mₑ": 6.1, "effective_density_of_valence_states_at_300_K_per_cm3": 3.8e+20, "valence_top_at": "zone-boundary point k = (0.5, 0, −0.5)", "distance_to_the_next_valence_band_eV": 0.0}, "ground_state": {"method": "r²SCAN", "program": "dft", "energy_above_hull_meV_per_atom": 21, "magnetic_order": "none"}, "notes_on_the_results": {"notes": ["Two bands meet at the valence top."], "on_the_method": {"known_error": "We have no test on bands as narrow as its electrons' and holes', whose masses depend strongly on the functional, and whose real carriers often hop as small polarons."}}, "run_times": {"this_property": ["r²SCAN single point with band energies, 6 runs (34 atoms, 20 k-points): from 14 s (bands at 32 k-points) to 81 s (bands at 320 k-points) on 16 vCPUs (AMD EPYC), summing to 4.2 min.", "r²SCAN single point with band energies (34 atoms, 20 k-points, bands at 1 k-point): 18 s on 4 vCPUs (AMD EPYC).", "BoltzTraP2, band interpolation and Boltzmann transport (34 atoms, 9 bands, 506 irreducible k-points): 13 s on 4 vCPUs (Intel Xeon).", "Together these used 69 vCPU-minutes."]}}